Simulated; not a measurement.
{"formula": "Cu8Ag", "space_group": "I4/mmm", "property": "optical response and colour of a metal", "method": {"name": "r²SCAN", "program": "dft", "known_error": "In our tests on 21 metals, its reflectance near 633 nm missed the measured one by 4 percentage points in the median, but by 19 to 28 in copper, TiN and AuAl₂, and in an earlier test by 38 in VN."}, "notes": ["The spectrum is that of independent particles, without local fields or spin–orbit coupling. The free electrons' damping isn't calculated, but taken as 0.1 eV. The transitions between bands are smeared by 0.1 eV, and their lifetimes, which would smooth peaks and dips, are left out.", "A reflectance is a flat surface's at normal incidence, and the colour is that of its mirror reflection in daylight. They and ε are means over polarisations. The film is free-standing and has that mean ε, and the sunlight is AM1.5G. The sphere is far smaller than the wavelength, and a value for a range is a mean over photon energy.", "r²SCAN puts the filled d bands of Cu too high, so any transitions from them begin too low, in a true metal by some tenths of an eV.", "The lowest plasmon is taken as the first energy at which ε₁ rises through zero with an ε₂ under 2, or under 5 if that zero is sharp."], "structure": {"cell": {"a": 2.622, "c": 31.738}, "sites": [["Cu", "4e", 0, 0, 0.1169], ["Cu", "4e", 0, 0, 0.2234], ["Cu", "4e", 0, 0, 0.3299], ["Cu", "4e", 0, 0, 0.4362], ["Ag", "2a", 0, 0, 0]], "relaxed_in": "r²SCAN", "starting_structure": "a calculated one from the Open Quantum Materials Database"}, "values": {"unscreened_plasma_energy_of_free_electrons_eV": 8.75, "least_unscreened_plasma_energy_over_polarisations_eV": 8.46, "polarisation_of_plasmon_and_onset": "none, as they are those of the mean ε", "lowest_plasmon_eV": null, "interband_onset_eV": null, "reflectance_percent": {"450 nm": 58, "550 nm": 67, "633 nm": 73, "650 nm": 75}, "permittivity_at_633_nm": {"ε1": -11, "ε2": 7.8}, "interband_ε2": {"0.5 eV": 23, "0.75 eV": 4.9, "1 eV": 1.9, "1.25 eV": 0.9, "1.5 eV": 0.66, "2 eV": 7.1, "3 eV": 6.4, "5 eV": 6.7}, "plasmonic_quality_−ε1/ε2_at_633_nm": 1.4, "colour_CIELAB": {"L*": 86, "a*": 1, "b*": 8, "C*": 8}, "sunlight_absorbed_by_an_opaque_piece_percent": 19, "daylight_through_a_10_nm_film_percent": 40, "width_of_hyperbolic_range_eV": 0.0, "absorption_of_a_small_sphere_in_water_um2_per_um3": {"400 to 700 nm": 28, "700 to 1350 nm": 1.1}, "mean_interband_ε2_from_800_to_2500_nm": 3.9}, "ground_state": {"method": "r²SCAN", "program": "dft", "energy_above_hull_meV_per_atom": 45, "magnetic_order": "none"}, "notes_on_the_results": {"notes": ["The free electrons' plasma energy is 8.75 eV (8.9 across c and 8.5 along c). The mean ε₁ first rises through zero at 8.90 eV, but with an ε₂ of 2.2 that is too damped to count as a plasmon. With such a loss a zero counts only if its width is under a fifth of its energy, and this one's width is more than that energy. The mean ε has no plasmon up to 23 eV.", "Up to 8 eV, the mean ε₂ of the transitions between bands has local peaks of 7.5 at 2.2 eV and 6.7 at 5.0 eV. It is already over 1 at 0.3 eV, the lowest energy that is looked at, so no onset is given. But it falls under 1 higher up. Counting only energies below 5 eV, it stays there longest from 1.21 eV, and that stretch ends at 1.60 eV.", "At 633 nm, depending on the polarisation, it reflects 73% across c and 71% along c, a contrast of 2 points.", "Between 0.5 and 5 eV, a small sphere of it in water absorbs with its most prominent peak at 3.87 eV, where its cross-section for each volume is 72 μm² per μm³ and ε is −1.9 + 5.1i for the polarisation that absorbs most. The sphere's plasmon needs ε₁ near −3.5 and a small ε₂."]}, "run_times": {"this_property": ["r²SCAN single point with independent-particle optics (9 atoms, 576 k-points, 126 bands, k·p interpolation between the k-points): 2.7 min on 4 vCPUs (AMD EPYC)."]}}